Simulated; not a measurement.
{"guest": "Ag", "face": "hexagonal MoSi₂(10-11)", "about": "Ag in place of Mo, from the face inwards. That bears on whether it gathers at the face of a growing film of MoSi2, or is buried in it. The face was cut from the crystal with a = 4.61, c = 6.60 Å, with Si outermost.", "method": "Plane-wave PAW DFT in VASP 6.6.1, with its usual datasets at 450 eV. rev-vdW-DF2 made the structures, from the proposals of the learned potential PET-MAD. RPBE, BEEF-vdW and r²SCAN+rVV10 are single points on those, with all lengths scaled to each one's own lattice. The face is an ideal one, in a small cell with no other defect, and energies are electronic unless they say otherwise. The slab is Mo18Si40, 10.2 Å thick with its lowest 18 atoms held, in a cell of 0.71 nm² by 23.8 Å. Its k-mesh is 3×3 for structures and 4×4 shifted for energies, which are extrapolated from a Gaussian smearing of 0.2 eV, and have a dipole correction. The slab's runs have no spin, and each state was tested for a magnet from one start in rev-vdW-DF2. Against rev-vdW-DF2's, lengths are +0.5% in RPBE, +0.0% in BEEF-vdW, -0.5% in r²SCAN+rVV10. The guest is counted from solid Ag, and the atom that it replaces from solid Mo, which needn't be in equilibrium with this compound.", "search": "One Mo atom was replaced in each of 4 of its planes. At each site, PET-MAD relaxed 32 starts up to 1.5 Å off the site, and DFT the lowest one or two that stayed within 2.4 Å of it and left the other atoms on theirs. Any structure in which whole planes of the film had slid was set aside, even if lower, since these values are for the unfaulted film. The guest may be lower between the atoms, on top of the face, or where a neighbour has filled the site, none of which is sought here, and nor is any barrier.", "known_errors": ["Our check against measurements, mostly quoted ones, had only lone atoms in pure metals, with no halogen and only two on a lattice site. It added the interstitials' zero-point energies. For the deepest H's energy against the enthalpy of solution in the bulk, in 14 cases (H), rev-vdW-DF2 was off by a mean 0.11 eV (24% of their mean size), and by 21% in the changes between them, which met our mark. The first figure is 42% in RPBE, 52% in BEEF-vdW and 23% in r²SCAN+rVV10. For the face's state against the deepest, beside the enthalpy of segregation, in 15 cases (C, S, Si and H), rev-vdW-DF2 was off by a mean 0.29 eV (23% of their mean size), and by 56% in the changes between them, which missed our mark. The first figure is 25% in RPBE, 25% in BEEF-vdW and 30% in r²SCAN+rVV10. Those on a lattice site were off by 0.70 eV (50%) and 0.75 eV (79%), against measurements that we had marked beforehand as weak.", "In random samples, the differences between a case's states and tops moved by a mean 0.01 eV (1% of their mean size) and at most 0.10 eV, in 174 cases, with two more k-points each way in rev-vdW-DF2. Lone atoms' formation energies then moved by a mean 0.01 eV (1% of their mean size) and at most 0.14 eV, in 171 cases. The Bader charges' grid wasn't tested.", "Our DFT code, a second code with its own datasets, differed on the energies between states and tops by a mean 0.02 eV (1% of their mean size) and at most 0.14 eV, in 122 cases, and in r²SCAN+rVV10 by a mean 0.02 eV (1% of their mean size) and at most 0.15 eV, in 122 cases. It didn't repeat the formation energies.", "On lattice sites, a larger slab moved those differences in rev-vdW-DF2 by a mean 0.11 eV (13% of their mean size) and at most 0.53 eV, in 18 cases, and the formation energies by a mean 0.09 eV (5% of their mean size) and at most 0.59 eV, in 20 cases.", "Between the atoms, a larger slab moved those differences in rev-vdW-DF2 by a mean 0.08 eV (4% of their mean size) and at most 0.37 eV, in 9 cases, and the formation energies by a mean 0.05 eV (4% of their mean size) and at most 0.20 eV, in 9 cases.", "With three times the starts, on the same potential, 1 of 119 states and 1 of 15 tops were new or over 0.05 eV lower."], "sites": [{"site_under_the_outermost_atoms_Å": 1.2, "the_guest_lies": "beside or over the vacancy, rather than in it", "formation_energy_eV": {"rev-vdW-DF2": 1.85, "RPBE": 1.85, "BEEF-vdW": 2.0, "r²SCAN+rVV10": 2.19, "range": "0.34 eV, 17% of their mean size", "signs": "agree"}, "energy_over_that_at_4.6_Å_eV": {"rev-vdW-DF2": -1.5, "RPBE": -1.6, "BEEF-vdW": -1.66, "r²SCAN+rVV10": -1.53, "range": "0.16 eV, 10% of their mean size", "signs": "agree"}, "in_rev-vdW-DF2": {"move_off_the_site_Å": 1.33, "height_over_the_clean_face's_outermost_atoms_Å": 0.03, "nearest_neighbours_Å": {"Si": [2.5, 2.58, 2.72, 3.04]}, "bader_charge_e": -0.16, "largest_move_of_a_film_atom_Å": 0.22, "it_and_its_neighbours_Å": "Ag 0.00 0.00 0.03; Si 1.45 1.97 -0.50; Si -0.43 -2.55 0.08; Si -1.73 2.10 0.07; Si 0.83 -1.87 -2.22"}}, {"site_under_the_outermost_atoms_Å": 1.7, "the_guest_lies": "beside or over the vacancy, rather than in it", "formation_energy_eV": {"rev-vdW-DF2": 2.03, "RPBE": 2.07, "BEEF-vdW": 2.24, "r²SCAN+rVV10": 2.36, "range": "0.33 eV, 15% of their mean size", "signs": "agree"}, "energy_over_that_at_4.6_Å_eV": {"rev-vdW-DF2": -1.31, "RPBE": -1.38, "BEEF-vdW": -1.41, "r²SCAN+rVV10": -1.36, "range": "0.10 eV, 7% of their mean size", "signs": "agree"}, "in_rev-vdW-DF2": {"move_off_the_site_Å": 1.43, "height_over_the_clean_face's_outermost_atoms_Å": -0.27, "nearest_neighbours_Å": {"Si": [2.6, 2.62, 2.64, 2.89, 2.97], "Mo": [2.99]}, "bader_charge_e": -0.12, "largest_move_of_a_film_atom_Å": 0.45, "it_and_its_neighbours_Å": "Ag 0.00 0.00 -0.27; Si 1.77 1.82 0.27; Si -1.38 2.22 -0.40; Si 0.24 -2.62 -0.41; Si 2.79 -0.36 -0.96; Si -1.48 -1.71 -2.19; Mo -2.83 0.24 -1.21"}}, {"site_under_the_outermost_atoms_Å": 2.4, "the_guest_lies": "in the site", "formation_energy_eV": {"rev-vdW-DF2": 2.73, "RPBE": 2.87, "BEEF-vdW": 3.06, "r²SCAN+rVV10": 3.04, "range": "0.33 eV, 11% of their mean size", "signs": "agree"}, "energy_over_that_at_4.6_Å_eV": {"rev-vdW-DF2": -0.61, "RPBE": -0.58, "BEEF-vdW": -0.6, "r²SCAN+rVV10": -0.67, "range": "0.09 eV, 15% of their mean size", "signs": "agree"}, "in_rev-vdW-DF2": {"move_off_the_site_Å": 0.13, "height_over_the_clean_face's_outermost_atoms_Å": -2.38, "nearest_neighbours_Å": {"Si": [2.6, 2.64, 2.65, 2.67, 2.67, 2.68, 2.68, 2.71, 2.98], "Mo": [3.05, 3.13, 3.14]}, "bader_charge_e": -0.3, "largest_move_of_a_film_atom_Å": 0.42, "it_and_its_neighbours_Å": "Ag 0.00 0.00 -2.38; Si -1.26 -1.60 -3.99; Si 2.52 0.76 -2.16; Si 1.15 0.32 0.00; Si -2.59 0.48 -2.80; Si 1.31 0.38 -4.67; Si -1.28 -0.25 -0.03; Si 1.32 -2.09 -3.42; Si -0.06 2.50 -3.41; Si 0.00 -2.56 -0.84; Mo -1.19 0.85 -5.06; Mo 2.37 -1.67 -1.21; Mo 1.07 2.70 -1.20"}}, {"site_under_the_outermost_atoms_Å": 4.6, "the_guest_lies": "in the site", "formation_energy_eV": {"rev-vdW-DF2": 3.34, "RPBE": 3.45, "BEEF-vdW": 3.65, "r²SCAN+rVV10": 3.72, "range": "0.38 eV, 11% of their mean size", "signs": "agree"}, "in_rev-vdW-DF2": {"move_off_the_site_Å": 0.04, "height_over_the_clean_face's_outermost_atoms_Å": -4.55, "nearest_neighbours_Å": {"Si": [2.62, 2.64, 2.65, 2.71, 2.73, 2.75, 2.77, 2.79, 2.87, 2.95], "Mo": [3.1, 3.12, 3.17, 3.19]}, "bader_charge_e": -0.25, "largest_move_of_a_film_atom_Å": 0.25, "it_and_its_neighbours_Å": "Ag 0.00 0.00 -4.55; Si 1.81 1.79 -3.93; Si -2.54 -0.70 -4.57; Si -1.18 -0.29 -6.91; Si 1.87 -0.56 -2.67; Si -0.07 -2.44 -3.33; Si 1.38 -2.06 -5.74; Si -0.01 2.51 -5.74; Si 1.38 0.49 -6.92; Si -1.40 2.16 -3.29; Si -1.39 -0.33 -1.97; Mo -1.13 -2.67 -5.66; Mo 3.06 -0.22 -5.12; Mo -2.46 1.68 -5.63; Mo 0.49 1.39 -1.72"}}], "doubts": ["Some of these results are doubtful; see the notes after them."], "notes_on_the_results": {"doubts": ["The state at 2.4 Å isn't the lowest that was found. A structure with one of the film's atoms moved by over 1.5 Å lies 0.39 eV lower, in rev-vdW-DF2 on the structures' mesh, and such structures weren't sought for themselves."]}, "run_times": ["rev-vdW-DF2 single points on a crystal at several volumes in VASP, 3 runs (1 to 9 atoms): 347 to 502 s each on 16 vCPUs (AMD EPYC, Intel Xeon).", "RPBE single points on a crystal at several volumes in VASP, 3 runs (1 to 9 atoms): 25 to 166 s each on 16 vCPUs (AMD EPYC, Intel Xeon).", "BEEF-vdW single points on a crystal at several volumes in VASP, 3 runs (1 to 9 atoms): 414 to 733 s each on 16 vCPUs (AMD EPYC).", "r²SCAN+rVV10 single points on a crystal at several volumes in VASP, 3 runs (1 to 9 atoms): 94 to 584 s each on 16 vCPUs (AMD EPYC).", "a search with the learned potential PET-MAD, 5 runs (58 atoms): 49 to 85 s each on 16 vCPUs (AMD EPYC).", "rev-vdW-DF2 relaxation of a slab in VASP, with the learned potential PET-MAD choosing the steps, 10 runs (58 atoms): 446 to 1,734 s each on 16 vCPUs (AMD EPYC, Intel Xeon).", "rev-vdW-DF2 single point on a slab in VASP, with Bader's charges by critic2, 6 runs (58 atoms): 308 to 590 s each on 16 vCPUs (AMD EPYC, Intel Xeon).", "RPBE, BEEF-vdW and r²SCAN+rVV10 single points on a slab in VASP, 5 runs (58 atoms): 1,299 to 2,685 s each on 16 vCPUs (AMD EPYC).", "rev-vdW-DF2 test for spin in VASP, 5 runs (58 atoms): 1,044 to 1,455 s each on 16 vCPUs (AMD EPYC, Intel Xeon)."]}